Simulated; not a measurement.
{"formula": "MnReO4", "space_group": "P2/c", "property": "effective masses", "method": {"name": "r²SCAN+U without spin–orbit coupling or phonons, as the bare bands' conductivity masses, averaged over each edge's carriers at 300 K", "program": "The DFT code and BoltzTraP2 26.3.1"}, "notes": ["A carrier's mass is the harmonic mean over directions.", "The distance to the next band is the least at one k-point, among the states within 0.1 eV of the edge.", "The masses are averaged over magnetic domains.", "Spin–orbit coupling on its heavy atoms can change the masses markedly.", "The moments are held in their order, which a real crystal may have lost at 300 K. Another order, even of nearly the same energy, can halve or double a heavy mass.", "These masses can depend strongly on the U, and with the same U two codes differed by a quarter in one of our tests. Real carriers in such a crystal may hop as small polarons, which are left out.", "The remaining notes are on the crystal's structure and ground state.", "The measured crystal that matches it was made under high pressure, and may be only metastable at normal pressure.", "The magnetic orders were compared without spin–orbit coupling, which is strong on Re, and can change which is lowest.", "r²SCAN+U can choose the wrong magnetic order, or give one to a crystal that really has none."], "caution": "Some of these results are doubtful; see the notes after them.", "structure": {"cell": {"a": 4.751, "b": 5.618, "c": 5.143, "beta": 93.07}, "sites": [["Mn", "2e", 0, 0.1719, 0.25], ["Re", "2f", 0.5, 0.6657, 0.25], ["O", "4g", 0.2385, 0.1338, 0.6096], ["O", "4g", 0.2934, 0.3891, 0.0647]], "relaxed_in": "r²SCAN+U (U = 1.7 eV on Mn)", "starting_structure": "a measured one from the Crystallography Open Database"}, "values": {"electron_mass_mₑ": 3.1, "electron_masses_by_direction_mₑ": {"at 20° from [101]": 2.1, "along b": 3.5, "at 21° from a": 4.5}, "electron_density_of_states_mass_mₑ": 4.5, "effective_density_of_conduction_states_at_300_K_per_cm3": 2.4e+20, "distance_to_the_next_conduction_band_of_its_spin_eV": 0.08, "hole_mass_mₑ": 2.5, "hole_masses_by_direction_mₑ": {"along b": 1.8, "at 17° from [10−1]": 2.0, "at 21° from [101]": 6.6}, "hole_density_of_states_mass_mₑ": 2.6, "effective_density_of_valence_states_at_300_K_per_cm3": 1e+20, "distance_to_the_next_valence_band_of_its_spin_eV": 0.07}, "ground_state": {"method": "r²SCAN+U", "program": "dft", "energy_above_hull_meV_per_atom": 5, "magnetic_order": "antiferromagnetic"}, "notes_on_the_results": {"notes": ["The gap of these bands, 0.44 eV, is well under HSE06's, 1.51, but HSE06 can overstate the gaps of such compounds, so either may be the nearer.", "The real crystal may be a metal, without these band edges.", "The magnetic cell is twice as large as the crystal's primitive cell. That folds the bands, so the next band can be the same one, brought from another wavevector.", "The remaining notes are on the crystal's structure and ground state.", "In its magnetic order, a distortion strains the crystal by up to 1.9% and shifts atoms by up to 0.08 Å, which is averaged out in the structure that is given.", "The crystal has moments on Re, which has no U, and in our tests on such compounds the gap in r²SCAN+U was typically a third of HSE06's."], "on_the_method": {"known_error": "We have no test on magnets or on bands as narrow as its electrons', whose masses depend strongly on the functional and the U, and whose real carriers often hop as small polarons."}}, "run_times": {"this_property": ["r²SCAN+U single point with band energies, 6 runs (24 atoms, 147 k-points, spin-polarised): from 23 s (bands at 1 k-point) to 73 s (bands at 320 k-points) on 16 vCPUs (AMD EPYC), summing to 5.5 min.", "BoltzTraP2, band interpolation and Boltzmann transport (24 atoms, 12 bands, 617 irreducible k-points): 9 s on 4 vCPUs (Intel Xeon).", "Together these used 88 vCPU-minutes."]}}